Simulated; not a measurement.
{"formula": "Cs2S", "space_group": "Pnma", "property": "electronic permittivity and Born charges", "method": {"name": "HSE06 perturbation theory, with the ions held, on the structure from r²SCAN+rVV10", "program": "dft", "known_error": "In our tests of HSE06 on 19 crystals without moments, the electronic permittivity was typically 2% from the measured one, and at worst 35% too low."}, "notes": ["The indices and the reflectance, at normal incidence, hold well below the gap and above the vibrations, and the polarisability is by Clausius and Mossotti's relation. A single permittivity is a mean over directions, and the single index and the reflectance follow from the mean electronic permittivity. The principal indices are listed lowest first, and the birefringence is their spread.", "Tensors have x along a and y in the plane of a and b, and a Born tensor is that of the atom at its site's listed position, with a row for each direction of the field. An element's sites are numbered in the structure's order.", "The structure's stability wasn't tested in HSE06.", "The remaining notes are on the crystal's structure and ground state.", "The gap in r²SCAN+rVV10 is typically 20 to 30% too narrow, by our tests."], "structure": {"cell": {"a": 8.416, "b": 5.356, "c": 10.377}, "sites": [["Cs", "4c", 0.0268, 0.25, 0.1769], ["Cs", "4c", 0.1495, 0.25, 0.5731], ["S", "4c", 0.2419, 0.25, 0.8897]], "relaxed_in": "r²SCAN+rVV10", "starting_structure": "a measured one from the Crystallography Open Database"}, "values": {"electronic_permittivity": 3.66, "refractive_index": 1.91, "principal_refractive_indices": [1.903, 1.907, 1.93], "birefringence": 0.027, "reflectance_below_the_gap": 0.098, "electronic_polarisability_Å3_per_formula_unit": 13.1, "electronic_permittivity_tensor": [[3.62, 0, 0], [0, 3.64, 0], [0, 0, 3.72]], "born_charges_e": [{"site": "Cs1", "mean": 1.26, "tensor": [[1.22, 0, 0.01], [0, 1.34, 0], [0.03, 0, 1.2]]}, {"site": "Cs2", "mean": 1.14, "tensor": [[1.13, 0, -0.06], [0, 1.06, 0], [-0.07, 0, 1.25]]}, {"site": "S", "mean": -2.4, "tensor": [[-2.35, 0, -0.02], [0, -2.4, 0], [-0.08, 0, -2.45]]}]}, "ground_state": {"method": "r²SCAN+rVV10", "program": "dft", "energy_above_hull_meV_per_atom": 0, "magnetic_order": "none"}, "run_times": {"this_property": ["HSE06 single point (12 atoms, 12 k-points): 12 s on 16 vCPUs (AMD EPYC).", "HSE06 DFPT permittivity and Born charges with their ground state (12 atoms, 12 k-points, further k-points of its own for the field's response): 48 s on 32 vCPUs (AMD EPYC).", "Together these used 29 vCPU-minutes."]}}